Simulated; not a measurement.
{"formula": "NbCoSb", "space_group": "F-43m", "property": "relaxed structure and formation energy", "method": {"name": "r²SCAN", "program": "dft", "known_error": "On magnetic metals in our tests, it missed measured formation enthalpies by 0.08 eV per atom and volumes by 2% on average."}, "notes": ["A learned potential took the relaxation's first steps, and DFT finished it. No distortion of lower symmetry was looked for, except any that an order of spins or orbitals brings, so the crystal may be unstable against one.", "The values with spin–orbit coupling rest on a further run, with no atom moved and the spins started along c. All the others leave it out.", "The hull is built from a list of measured and predicted phases of these elements, in the same method. Most of those were relaxed by a learned potential and then loosely by DFT, which in a few left the potential's cell as it was.", "In our tests the cohesive energies of 22 transition metals missed by 0.4 eV per atom on average, and a compound carries its elements' errors in proportion.", "The states at the Fermi level are averaged over about 0.1 eV.", "r²SCAN puts the magnetic metals Cr, Fe and Co too low in energy beside many of their compounds, so one that has been made can seem unstable, most of all where that element is among its competing phases. In our tests, the formation energies of CoSb, Co₂P, Zr₂Co, HfCo₂, FeGe, FeSi and Cr₃Si lay about 0.1 to 0.2 eV per atom above measured ones, but those of Pt's alloys with Cr or Fe (CrPt₃, FePt, FePt₃ and Fe₃Pt) lay about as far below.", "r²SCAN can give a metal moments that are too large, or that the real one lacks, and can choose the wrong order."], "values": {"formation_energy_eV_per_atom": -0.197, "energy_above_hull_meV_per_atom": 159, "cohesive_energy_eV_per_atom": 4.76, "band_gap_eV": 0.0, "states_at_fermi_level_per_eV_per_atom": 1.14, "unenhanced_sommerfeld_coefficient_mJ_per_K2_per_mol_of_atoms": 2.69, "density_g_per_cm3": 8.64, "volume_Å3_per_atom": 17.53, "magnetic_order": "ferromagnetic", "kind_of_order_is_decided_in_this_method": true, "net_moment_μB_per_formula_unit": 0.99, "formation_energy_with_spin_orbit_eV_per_atom": -0.194, "band_gap_with_spin_orbit_eV": 0.0, "states_at_fermi_level_with_spin_orbit_per_eV_per_atom": 1.15, "dimensions_of_bonding": 3, "is_polar": false, "nearest_neighbours_Å": {"Co–Sb": 2.58, "Nb–Co": 2.58}, "neighbours": {"Nb": "4 Co at 2.58 Å and 6 Sb at 2.97 Å", "Co": "4 Sb at 2.58 Å and 4 Nb at 2.58 Å", "Sb": "4 Co at 2.58 Å and 6 Nb at 2.97 Å"}, "lowest_mixture_of_other_formulas": [{"formula": "Nb4Co5Sb5", "space_group": "I-4", "share_of_atoms": 0.875, "formation_energy_eV_per_atom": -0.366, "structure_is_from": "OQMD"}, {"formula": "Nb3Sb", "space_group": "Pm-3n", "share_of_atoms": 0.083, "formation_energy_eV_per_atom": -0.364, "structure_is_from": "the Materials Project"}, {"formula": "NbCo", "space_group": "Pm-3m", "share_of_atoms": 0.042, "formation_energy_eV_per_atom": -0.127, "structure_is_from": "the Materials Project"}], "energy_above_that_mixture_meV_per_atom": 159}, "measured": ["Measured: density 8.844 g/cm³ (half-Heusler, polycrystal, from lattice constant, hot pressed at 900 C, X-ray density).", "Measured: density 8.866 g/cm³ (half-Heusler, polycrystal, from lattice constant, hot pressed at 1100 C, X-ray density).", "Measured: density 8.853 g/cm³ (half-Heusler, polycrystal, from lattice constant, hot pressed at 1000 C, X-ray density)."], "structure": {"cell": {"a": 5.947}, "sites": [["Nb", "4a", 0, 0, 0], ["Co", "4c", 0.25, 0.25, 0.25], ["Sb", "4b", 0.5, 0.5, 0.5]], "relaxed_in": "r²SCAN", "before_relaxation": {"source": "a calculated one from the Materials Project", "space_group": "F-43m", "cell": {"a": 5.985}, "sites": [["Nb", "4a", 0, 0, 0], ["Co", "4c", 0.25, 0.25, 0.25], ["Sb", "4b", 0.5, 0.5, 0.5]]}}, "notes_on_the_results": {"notes": ["The formation energy is relative to bcc Nb, ferromagnetic fcc Co (lower in r²SCAN than its usual form) and rhombohedral Sb.", "Learned potentials relaxed some other structures of this formula and put them higher, and DFT didn't calculate them. The nearest is in space group Pnma, and is estimated to lie about 95 meV per atom higher.", "The relaxed crystal is itself among the listed phases, one from the Materials Project, and the Materials Project or the COD lists a sample in its space group."]}, "run_times": {"relaxation_and_ground_state": ["r²SCAN single point, 10 runs: from 3 s (3 atoms, 1,024 k-points, light settings) to 4.7 min (12 atoms, 256 k-points, spin-polarised, light settings) on 4 vCPUs (AMD EPYC), summing to 10 min.", "r²SCAN single point (12 atoms, 256 k-points, spin-polarised, light settings): 85 s on 16 vCPUs (AMD EPYC).", "r²SCAN relaxation, 2 runs (3 atoms): 21 s (9×9×9 k-mesh, spin-polarised, 4 steps) and 27 s (16×16×16 k-mesh, 5 steps) on 4 vCPUs (AMD EPYC).", "r²SCAN relaxation (3 atoms, 16×16×16 k-mesh, spin-polarised, 4 steps): 24 s on 16 vCPUs (AMD EPYC).", "r²SCAN single point with band energies, 2 runs (3 atoms, 16×16×16 k-mesh, spin-polarised): 32 s (bands at 6 k-points) and 45 s (bands at 145 k-points) on 4 vCPUs (AMD EPYC).", "r²SCAN single point with density of states (3 atoms, 14×14×14 k-mesh, spin-polarised): 24 s on 4 vCPUs (AMD EPYC).", "r²SCAN+SOC single point with density of states (3 atoms, 14×14×14 k-mesh): 69 s on 16 vCPUs (AMD EPYC).", "Together these used 98 vCPU-minutes."]}}